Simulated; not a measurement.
{"formula": "La2Rh2Ge", "space_group": "C2/c", "property": "electric field gradients and quadrupole couplings", "method": {"name": "r²SCAN", "program": "dft", "known_error": "In our tests on 74 crystals, 83 quadrupole couplings of various elements lay typically 10% from the measured ones, and within 25% four times in five, though small ones can be far off."}, "notes": ["The gradients are for atoms at rest. Vzz is the tensor's principal value of largest size. A coupling is the size of eQVzz/h, for the isotope's tabulated quadrupole moment Q (Stone, IAEA, INDC(NDS)-0833, 2021)."], "caution": "Some of these results are doubtful; see the notes after them.", "structure": {"cell": {"a": 10.1, "b": 5.599, "c": 7.996, "beta": 104.91}, "sites": [["La", "8f", 0.1476, 0.1541, 0.1483], ["Rh", "8f", 0.1293, 0.3709, 0.5039], ["Ge", "4e", 0, 0.6397, 0.25]], "relaxed_in": "r²SCAN", "starting_structure": "a calculated one from the Alexandria database"}, "values": {"sites": {"La": {"Vzz_1e21_V_per_m2": -10.9, "asymmetry": 0.99, "isotope": "139La", "quadrupole_coupling_size_MHz": 54.1, "highest_NQR_line_MHz": 10.4}, "Rh": {"Vzz_1e21_V_per_m2": 16.2, "asymmetry": 0.4}, "Ge": {"Vzz_1e21_V_per_m2": 2.21, "asymmetry": 0.71, "isotope": "73Ge", "quadrupole_coupling_size_MHz": 10.5, "highest_NQR_line_MHz": 1.67}}}, "ground_state": {"method": "r²SCAN", "program": "dft", "energy_above_hull_meV_per_atom": 40, "magnetic_order": "none"}, "notes_on_the_results": {"notes": ["At Rh and Ge, a coarser mesh of k-points may change the gradient by up to a quarter, or by 0.04 × 10²¹ V/m² where it is small.", "Where the asymmetry is near 1, Vzz's sign and axis say little."]}, "run_times": {"this_property": ["r²SCAN single point with electric field gradients, 2 runs (10 atoms): 24 s (1,008 k-points) and 45 s (1,920 k-points) on 16 vCPUs (AMD EPYC)."]}}